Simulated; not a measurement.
{"formula": "Ca2Pd4Bi3", "space_group": "Cmce", "property": "orbital make-up of the electronic states", "method": {"name": "r²SCAN, with Löwdin's projections of the states", "program": "our DFT code", "known_error": "In our tests on 61 crystals, our DFT code and VASP agreed within 0.05 eV on a centre and 1 point on a share nine times in ten, but another choice of orbitals often changes a share by 10 to 60% of itself, and typically moves a centre by 0.1 eV, or by 0.3 for an early metal's d and 0.7 for a metal's p."}, "notes": ["Our DFT code projects the states on free atoms' orbitals, made orthogonal by Löwdin's method, and our own script averages over energy, so counts and shares are approximate.", "A shell's centre is the mean energy of the middle 80% of its filled states, over all its element's atoms, and its marks are the means around their 10% and 90% points. Its count includes its share of the bonds, so a formally empty shell has one too.", "Energies are from the Fermi level, and states are counted down to −12 eV, or −17 for Bi 6s and Bi 6p. A shell may have gaps between its marks, so its centre is a mean and needn't be a level. Weight in a distant band can pull a mark far out, and the centre too.", "Densities of states are of both spins, and are converged to about 5%, except beside narrow peaks and in dips. Those at the Fermi level are averaged over about 0.1 eV, so beside a steep edge they take in its tail.", "The rest of the states lies in shells that aren't named, such as most elements' outer s, or in no orbital, as between the atoms. Most metals' empty p shells aren't projected on, so their neighbours' counts and shares take in part of that weight.", "The empty d shell of Ca is projected on for the shares, and not for the counts.", "The d shell of Ca is wide enough to take in part of the neighbours' states, so its weight at the Fermi level can be too high.", "These states are calculated without spin–orbit coupling, which would split Bi 6p."], "values": {"filled_shells": {"Pd 4d": {"electrons_per_atom": 9.5, "centre_eV": -3.01, "lower_mark_eV": -4.4, "upper_mark_eV": -1.7}, "Bi 6s": {"electrons_per_atom": 1.8, "centre_eV": -11.29, "lower_mark_eV": -12.6, "upper_mark_eV": -5.0}, "Bi 6p": {"electrons_per_atom": 3.6, "centre_eV": -3.36, "lower_mark_eV": -5.4, "upper_mark_eV": -0.7}}, "states_at_the_fermi_level_per_eV_per_atom": 0.34, "mean_states_per_eV_per_atom_in_ranges_from_the_fermi_level": {"−1.5 to 0 eV": 0.49, "−0.3 to 0 eV": 0.37, "0 to 0.3 eV": 0.31, "0 to 1.5 eV": 0.37}, "shares_at_the_fermi_level_percent": {"Bi 6p": 40, "Pd 4d": 28, "Ca 3d": 11, "Bi 6s": 5, "the rest": 16}, "states_at_the_fermi_level_per_eV_per_atom_of_its_element": {"Ca 3d": 0.17, "Pd 4d": 0.21, "Bi 6s": 0.048, "Bi 6p": 0.41}}, "structure": {"cell": {"a": 6.391, "b": 17.136, "c": 7.444}, "sites": [["Ca", "8f", 0, 0.0986, 0.4093], ["Pd", "8e", 0.25, 0.4244, 0.25], ["Pd", "8f", 0, 0.1627, 0.0136], ["Bi", "4a", 0, 0, 0], ["Bi", "8e", 0.25, 0.2574, 0.25]], "relaxed_in": "r²SCAN", "starting_structure": "a calculated one from the Alexandria database"}, "ground_state": {"method": "r²SCAN", "program": "our DFT code", "energy_above_hull_meV_per_atom": 48, "magnetic_order": "none"}, "notes_on_the_results": {"notes": ["Within 1.5 eV of the Fermi level the density of states, per eV and atom and averaged over about 0.1 eV, is highest (0.65) at −1.15 eV. Within 1.5 eV of the Fermi level it is lowest (0.29) at +0.20 eV."]}, "run_times": {"this_property": ["Our DFT code, r²SCAN single point with density of states, 2 runs (18 atoms, 180 k-points, 1,089-point k-mesh for the density of states): 2.3 to 2.5 min each on 16 vCPUs (Intel Xeon).", "Of these, the runs added for the analysis of the shells (methods run: r²SCAN) used 36 vCPU-minutes.", "Of these, the runs added for the analysis of the Fermi level (methods run: r²SCAN) used 39 vCPU-minutes.", "A calculation may also rest on runs that weren't added for it."]}}